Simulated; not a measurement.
{"material": "amorphous SiO₂/largely crystalline HfO₂ with an oxide layer of 75% Al and 25% Y", "family": "dipole layers between amorphous silica and largely crystalline hafnia", "design": {"dopant": "Al", "codopant": "Y", "share": 25}, "added_cations_1e14_per_cm2": {"Al": 5.44, "Y": 1.81}, "method": "Learned potentials made this structure. NEP89 quenched the two films, and PET-MAD relaxed them, and then, with every mass set to 25 u, melted the middle of the stack at 5000 K, held it at 3200 K for 4.5 ps, cooled it to 1400 K in 9 ps and then to 100 K, and relaxed it. r²SCAN at 500 eV (PAW, Γ point, dipole correction) then relaxed it for up to 12 steps, towards 0.12 eV/Å. Atoms tagged 0 stayed where the potentials put them, and those tagged 2 moved as one body. The undoped stacks' and crystalline oxides' values were calculated beforehand in the DFT code, with the same PAW files. A threshold shift is the vacuum step of a blank, which is the same stack with a layer of HfO₂, less this stack's.", "check_against_measurements": "This method missed its check: for six elements, differences between mean shifts were 0.32 V off, where 0.25 was allowed and predicting no change gives 0.44. That supports a large change's direction, and not its size. The other quantities are unchecked. Measured with Al alone, in other stacks: +40 mV for each 10¹⁴/cm² (Suarez-Segovia et al., IEEE Electron Device Letters), and +0.12 V for 0.56 nm of its oxide (Zheng et al., IEEE Transactions on Electron Devices, 2022). Measured with Y alone, in other stacks: −0.14 V for 0.1 nm of its oxide, and −0.22 V for 0.7 nm (Zheng et al., IEEE Transactions on Electron Devices, 2022).", "limits": "There is no silicon channel, gate metal or fixed charge, and the layer was put at the interface by hand. The potentials have no explicit long-range electrostatics. PET-MAD's energies favour large dipoles more than r²SCAN's do, so it probably exaggerates differences between layers. The slab's free faces can set its gap. The melt's height is fixed by an assumed volume for each oxide, which the added thickness mostly repeats.", "note": "This is one small glass. Its step scatters from glass to glass by 0.6 to 1.2 V, depending on the layer, so only the mean of many is a prediction. A state's shares are as the DFT code divides it among the atoms, and another division would give other shares.", "zero_of_the_shifts": "The blank only adds HfO₂ to HfO₂, which should shift nothing, yet its vacuum step lies 0.26 ± 0.05 V from that of the stack with no layer, for an unknown cause. So the zero of these shifts is unsure by about that much, and those from the blank were mostly more negative than the measured ones. This layer's mean shift is negative from the blank and positive from the stack with no layer, so the calculation doesn't show which way it moves a threshold.", "threshold_shift_of_all_cells_V": {"mean": -0.074, "standard_error": 0.081, "cells": 128, "mean_from_the_stack_with_no_layer": 0.19}, "r2SCAN": {"vacuum_step_hafnia_less_silica_eV": 0.931, "slab_gap_eV": 1.984, "highest_filled_state_shares": {"Si": 0.0, "O": 0.95, "Hf": 0.05, "Al": 0.0, "Y": 0.0}, "lowest_empty_state_shares": {"Si": 0.48, "O": 0.52, "Hf": 0.0, "Al": 0.0, "Y": 0.0}, "threshold_shift_V": -2.323, "largest_force_left_eV_per_angstrom": 0.064, "dopants": {"Al": {"effective_coordination_number": 4.18, "oxygen_bond_angstrom": 1.786, "share_of_its_oxygens_on_Si": 0.36, "share_of_its_oxygens_on_Hf": 0.68}, "Y": {"effective_coordination_number": 5.96, "oxygen_bond_angstrom": 2.278, "share_of_its_oxygens_on_Si": 0.08, "share_of_its_oxygens_on_Hf": 0.83}}, "Si_O_Si_bridges": 43, "oxygens_on_one_Si": 9, "O_O_bonds": 0}, "structure_from_the_learned_potentials": {"cell_angstrom": [10.5, 10.5, 29.0], "elements": "Si O O O O O O O O O Si Si O Si O O O O O Si O O Si Si Si O O Si O O O O O Si Si Si Si O O O Si O Si O O Si O Si O O O O O O O Si Si O O Si O Si Si O O Si O O O O O Si Hf Hf O Hf Hf O O O Hf O Hf O O O O O O O O O O O Hf Hf O O O O O O O O O O O Hf O O O Hf O Hf Hf O Hf O O Hf O Hf Hf O O Hf O O Hf O O Hf Hf O Hf O O O Hf O Hf O O Hf O O O Al O O O Al O Y Y O Al O O O O Al Al Al", "tags": "01001000000011111010000110011010001111010101011010101011001001100001111011121212221222222221112211222112122112121211121212221112211121211112122111111111111111111111", "positions_angstrom": [[1.001, 0.464, 6.485], [1.086, 9.844, 13.121], [0.733, 9.462, 5.859], [10.414, 1.648, 6.144], [0.619, 7.391, 12.508], [9.079, 9.995, 8.823], [3.467, 5.588, 7.698], [7.79, 6.24, 5.497], [2.524, 7.428, 5.872], [0.857, 7.606, 7.81], [3.625, 1.691, 6.949], [9.263, 5.832, 6.08], [9.824, 1.126, 11.951], [4.057, 0.524, 14.558], [3.393, 3.162, 12.201], [7.294, 0.712, 12.487], [7.081, 5.782, 12.541], [1.061, 4.887, 8.047], [3.065, 7.932, 13.416], [0.24, 6.236, 8.44], [2.949, 3.075, 7.436], [9.174, 3.035, 8.177], [0.988, 7.881, 6.208], [8.074, 4.767, 11.828], [3.072, 4.576, 11.466], [4.939, 6.402, 5.549], [7.831, 2.153, 6.119], [0.689, 0.278, 11.878], [0.221, 6.516, 10.016], [4.55, 7.909, 7.63], [4.523, 1.461, 10.58], [6.599, 3.22, 8.177], [0.977, 0.293, 8.091], [2.572, 4.368, 8.31], [8.278, 1.77, 11.804], [0.098, 10.042, 9.147], [0.376, 6.084, 11.601], [7.35, 9.023, 10.632], [10.41, 6.859, 5.488], [5.627, 8.636, 12.416], [3.802, 6.824, 6.664], [8.038, 2.084, 10.208], [9.294, 2.764, 6.553], [7.875, 4.645, 10.164], [5.089, 1.95, 6.281], [5.773, 8.477, 10.865], [3.03, 4.244, 9.849], [7.906, 3.385, 9.154], [1.889, 1.205, 11.312], [3.947, 0.714, 8.182], [3.226, 9.955, 15.549], [9.305, 6.053, 7.704], [0.54, 9.685, 10.586], [6.349, 5.993, 7.659], [1.547, 5.011, 11.778], [3.407, 1.627, 11.752], [7.565, 9.588, 9.153], [6.233, 4.165, 5.722], [7.788, 8.579, 13.956], [6.339, 5.727, 6.053], [6.504, 0.295, 8.927], [4.934, 0.391, 9.427], [1.518, 8.286, 13.524], [2.498, 0.951, 6.038], [7.126, 8.416, 8.134], [6.422, 2.822, 6.59], [9.533, 4.225, 5.828], [9.548, 5.368, 12.052], [5.692, 7.127, 9.96], [4.061, 5.65, 12.091], [4.687, 9.438, 10.085], [5.906, 7.376, 8.364], [1.864, 3.602, 19.1], [8.89, 3.342, 19.307], [5.334, 4.719, 17.369], [8.768, 7.11, 23.084], [5.067, 8.484, 19.412], [1.764, 8.365, 21.499], [3.26, 9.534, 19.886], [1.768, 0.39, 21.694], [3.517, 9.777, 21.983], [5.267, 8.365, 21.501], [4.288, 3.963, 15.859], [0.02, 5.961, 23.507], [3.517, 3.154, 23.454], [8.767, 5.638, 21.698], [0.017, 8.4, 23.456], [5.265, 3.114, 21.498], [7.013, 3.153, 23.454], [7.016, 8.403, 23.459], [3.518, 0.714, 23.508], [1.84, 5.631, 18.351], [3.624, 4.36, 19.899], [8.827, 9.405, 18.133], [3.517, 4.526, 21.983], [0.017, 9.775, 21.986], [0.296, 5.412, 16.02], [2.919, 3.381, 17.26], [0.018, 3.152, 23.452], [7.016, 0.713, 23.512], [1.768, 3.115, 21.498], [6.869, 9.553, 19.787], [8.494, 4.02, 17.287], [3.518, 5.963, 23.51], [3.891, 6.898, 19.555], [8.766, 8.365, 21.501], [5.269, 0.389, 21.694], [10.123, 0.549, 17.973], [5.491, 7.024, 14.521], [5.266, 5.64, 21.694], [10.376, 7.243, 19.857], [7.017, 9.776, 21.988], [6.85, 8.77, 16.663], [1.769, 7.11, 23.081], [5.321, 5.276, 19.232], [0.026, 4.352, 19.915], [7.201, 2.694, 16.462], [8.766, 0.389, 21.698], [1.47, 8.059, 17.609], [5.268, 1.861, 23.081], [8.344, 1.47, 18.835], [8.767, 1.861, 23.083], [5.266, 7.111, 23.084], [7.015, 5.964, 23.508], [4.966, 9.81, 17.805], [6.995, 0.008, 17.909], [5.514, 10.264, 14.592], [0.018, 0.713, 23.508], [1.768, 1.862, 23.081], [3.255, 5.43, 14.923], [0.268, 10.266, 19.801], [1.765, 7.335, 19.466], [7.016, 4.526, 21.983], [8.049, 0.904, 16.314], [0.018, 4.526, 21.982], [3.913, 1.912, 15.343], [5.896, 1.805, 17.641], [0.2, 2.444, 18.354], [8.546, 7.778, 19.306], [1.77, 5.64, 21.691], [1.93, 6.337, 16.45], [3.513, 8.404, 23.453], [8.766, 3.115, 21.499], [5.027, 8.532, 15.907], [8.291, 6.296, 15.164], [1.802, 0.14, 17.787], [7.099, 4.358, 19.815], [9.128, 5.507, 16.485], [1.157, 8.06, 15.112], [8.129, 3.252, 12.465], [6.525, 7.007, 19.246], [1.59, 9.43, 16.424], [2.78, 1.782, 19.451], [8.917, 8.483, 15.939], [3.708, 1.269, 17.558], [3.826, 7.347, 16.768], [1.958, 0.257, 19.662], [6.078, 3.441, 15.089], [8.932, 6.845, 17.607], [10.478, 10.119, 16.178], [3.707, 0.664, 13.004], [6.7, 9.779, 13.28], [4.03, 6.487, 13.623], [7.195, 6.844, 13.934]]}, "structure_after_r2SCAN": {"cell_angstrom": [10.5, 10.5, 29.0], "elements": "Si O O O O O O O O O Si Si O Si O O O O O Si O O Si Si Si O O Si O O O O O Si Si Si Si O O O Si O Si O O Si O Si O O O O O O O Si Si O O Si O Si Si O O Si O O O O O Si Hf Hf O Hf Hf O O O Hf O Hf O O O O O O O O O O O Hf Hf O O O O O O O O O O O Hf O O O Hf O Hf Hf O Hf O O Hf O Hf Hf O O Hf O O Hf O O Hf Hf O Hf O O O Hf O Hf O O Hf O O O Al O O O Al O Y Y O Al O O O O Al Al Al", "tags": "01001000000011111010000110011010001111010101011010101011001001100001111011121212221222222221112211222112122112121211121212221112211121211112122111111111111111111111", "positions_angstrom": [[1.001, 0.464, 6.485], [1.103, 9.886, 13.094], [0.733, 9.462, 5.859], [10.414, 1.648, 6.144], [0.551, 7.447, 12.473], [9.079, 9.995, 8.823], [3.467, 5.588, 7.698], [7.79, 6.24, 5.497], [2.524, 7.428, 5.872], [0.857, 7.606, 7.81], [3.625, 1.691, 6.949], [9.263, 5.832, 6.08], [9.82, 1.168, 11.924], [4.042, 0.545, 14.511], [3.396, 3.193, 12.19], [7.279, 0.73, 12.434], [7.119, 5.857, 12.462], [1.061, 4.887, 8.047], [3.032, 7.921, 13.295], [0.24, 6.236, 8.44], [2.949, 3.075, 7.436], [9.174, 3.035, 8.177], [0.988, 7.881, 6.208], [8.089, 4.793, 11.8], [3.103, 4.613, 11.455], [4.939, 6.402, 5.549], [7.831, 2.153, 6.119], [0.69, 0.327, 11.87], [0.214, 6.53, 10.006], [4.55, 7.909, 7.63], [4.516, 1.486, 10.556], [6.599, 3.22, 8.177], [0.977, 0.293, 8.091], [2.572, 4.368, 8.31], [8.267, 1.797, 11.789], [0.091, 10.07, 9.159], [0.381, 6.114, 11.596], [7.345, 9.011, 10.621], [10.41, 6.859, 5.488], [5.593, 8.689, 12.396], [3.802, 6.824, 6.664], [8.032, 2.086, 10.188], [9.294, 2.764, 6.553], [7.887, 4.659, 10.134], [5.089, 1.95, 6.281], [5.762, 8.485, 10.86], [3.028, 4.241, 9.841], [7.906, 3.385, 9.154], [1.874, 1.266, 11.282], [3.947, 0.714, 8.182], [3.205, 9.953, 15.448], [9.305, 6.053, 7.704], [0.551, 9.724, 10.587], [6.349, 5.993, 7.659], [1.602, 5.103, 11.775], [3.399, 1.662, 11.729], [7.565, 9.588, 9.153], [6.233, 4.165, 5.722], [7.803, 8.616, 13.865], [6.339, 5.727, 6.053], [6.504, 0.295, 8.927], [4.934, 0.396, 9.428], [1.502, 8.314, 13.472], [2.498, 0.951, 6.038], [7.126, 8.416, 8.134], [6.422, 2.822, 6.59], [9.533, 4.225, 5.828], [9.592, 5.313, 12.02], [5.68, 7.134, 9.952], [4.131, 5.673, 12.033], [4.681, 9.44, 10.062], [5.906, 7.376, 8.364], [1.832, 3.695, 19.008], [8.869, 3.432, 19.215], [5.365, 4.72, 17.268], [8.743, 7.226, 22.967], [5.037, 8.566, 19.319], [1.74, 8.48, 21.382], [3.248, 9.661, 19.764], [1.743, 0.506, 21.577], [3.492, 9.892, 21.866], [5.242, 8.48, 21.384], [4.287, 3.99, 15.767], [-0.005, 6.076, 23.39], [3.492, 3.27, 23.337], [8.742, 5.754, 21.581], [-0.008, 8.516, 23.339], [5.241, 3.23, 21.381], [6.988, 3.268, 23.337], [6.992, 8.519, 23.342], [3.494, 0.829, 23.391], [1.817, 5.716, 18.28], [3.607, 4.452, 19.778], [8.827, 9.494, 18.022], [3.493, 4.641, 21.866], [-0.008, 9.891, 21.869], [0.305, 5.465, 15.93], [2.912, 3.463, 17.163], [-0.007, 3.268, 23.335], [6.991, 0.829, 23.396], [1.743, 3.231, 21.381], [6.849, 9.651, 19.666], [8.492, 4.115, 17.2], [3.493, 6.079, 23.393], [3.865, 6.99, 19.47], [8.742, 8.481, 21.384], [5.244, 0.505, 21.577], [10.093, 0.657, 17.835], [5.504, 7.069, 14.446], [5.241, 5.755, 21.578], [10.343, 7.336, 19.754], [6.992, 9.891, 21.871], [6.87, 8.85, 16.548], [1.744, 7.226, 22.964], [5.304, 5.357, 19.121], [-0.005, 4.459, 19.799], [7.187, 2.793, 16.396], [8.741, 0.504, 21.582], [1.501, 8.13, 17.523], [5.243, 1.976, 22.964], [8.313, 1.566, 18.73], [8.742, 1.977, 22.966], [5.242, 7.226, 22.967], [6.991, 6.08, 23.391], [4.954, 9.866, 17.677], [6.986, 0.086, 17.805], [5.512, 10.318, 14.544], [-0.007, 0.829, 23.391], [1.744, 1.978, 22.964], [3.259, 5.463, 14.835], [0.23, 10.367, 19.683], [1.737, 7.418, 19.398], [6.991, 4.642, 21.866], [8.077, 1.026, 16.235], [-0.007, 4.642, 21.865], [3.876, 1.934, 15.278], [5.875, 1.859, 17.526], [0.178, 2.538, 18.25], [8.524, 7.879, 19.203], [1.745, 5.756, 21.574], [1.933, 6.384, 16.391], [3.488, 8.52, 23.336], [8.742, 3.23, 21.382], [5.029, 8.582, 15.863], [8.309, 6.336, 15.075], [1.777, 0.232, 17.675], [7.081, 4.464, 19.701], [9.145, 5.578, 16.409], [1.155, 8.096, 15.052], [8.101, 3.28, 12.434], [6.498, 7.104, 19.121], [1.579, 9.495, 16.345], [2.731, 1.874, 19.363], [8.935, 8.536, 15.858], [3.701, 1.344, 17.524], [3.856, 7.352, 16.68], [1.913, 0.35, 19.558], [6.065, 3.455, 14.978], [8.935, 6.931, 17.509], [10.475, 10.182, 16.057], [3.694, 0.673, 12.95], [6.691, 9.814, 13.257], [4.044, 6.519, 13.57], [7.203, 6.895, 13.878]]}, "run_times": ["melt and quench of 2 cells with the learned potential PET-MAD, 64 runs (164 atoms): 2,008 to 5,995 s each on 4 vCPUs (AMD EPYC, Intel Xeon).", "r²SCAN relaxation, 128 runs (164 atoms): 88 to 833 s each on 16 vCPUs (AMD EPYC, Intel Xeon).", "HSE06 single point, 4 runs (164 atoms): 411 to 614 s each on 16 vCPUs (AMD EPYC)."]}